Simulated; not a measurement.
{"formula": "ZrNi5Al4", "space_group": "P4/mmm", "property": "optical response and colour of a metal", "method": {"name": "r²SCAN", "program": "dft", "known_error": "In our tests on 21 metals, its reflectance near 633 nm missed the measured one by 4 percentage points in the median, but by 19 to 28 in copper, TiN and AuAl₂, and in an earlier test by 38 in VN."}, "notes": ["The spectrum is that of independent particles, without local fields or spin–orbit coupling. The free electrons' damping isn't calculated, but taken as 0.1 eV. The transitions between bands are smeared by 0.1 eV, and their lifetimes, which would smooth peaks and dips, are left out.", "A reflectance is a flat surface's at normal incidence, and the colour is that of its mirror reflection in daylight. They and ε are means over polarisations. The film is free-standing and has that mean ε, and the sunlight is AM1.5G. The sphere is far smaller than the wavelength, and a value for a range is a mean over photon energy.", "These are the figures of the magnetic order that is given, and can change much with that order. The plasma energy and colour can be far off if the moments are false.", "The lowest plasmon is taken as the first energy at which ε₁ rises through zero with an ε₂ under 2, or under 5 if that zero is sharp. The strongest peak of energy loss can lie far higher. Over 8 eV ε₁ often grazes zero, so the plasmon can be many eV wide, and another zero could have counted. Its energy hasn't been tested against measurement."], "caution": "The crystal's structure or ground state is in some doubt; see the notes after the results.", "structure": {"cell": {"a": 2.889, "c": 15.056}, "sites": [["Zr", "1a", 0, 0, 0], ["Ni", "1d", 0.5, 0.5, 0.5], ["Ni", "2h", 0.5, 0.5, 0.1274], ["Ni", "2h", 0.5, 0.5, 0.3133], ["Al", "2g", 0, 0, 0.2173], ["Al", "2g", 0, 0, 0.4063]], "relaxed_in": "r²SCAN", "starting_structure": "a calculated one from the Alexandria database"}, "values": {"unscreened_plasma_energy_of_free_electrons_eV": 6.18, "least_unscreened_plasma_energy_over_polarisations_eV": 4.94, "polarisation_of_plasmon_and_onset": "across c", "lowest_plasmon_eV": 17.84, "interband_onset_eV": null, "reflectance_percent": {"450 nm": 44, "550 nm": 40, "633 nm": 45, "650 nm": 46}, "permittivity_at_633_nm": {"ε1": -1.2, "ε2": 10}, "interband_ε2": {"0.5 eV": 39, "0.75 eV": 22, "1 eV": 17, "1.25 eV": 11, "1.5 eV": 9.2, "2 eV": 9.6, "3 eV": 10, "5 eV": 9.0}, "plasmonic_quality_−ε1/ε2_at_633_nm": 0.12, "colour_CIELAB": {"L*": 71, "a*": 4, "b*": -2, "C*": 4}, "sunlight_absorbed_by_an_opaque_piece_percent": 39, "daylight_through_a_10_nm_film_percent": 39, "width_of_hyperbolic_range_eV": 0.0, "absorption_of_a_small_sphere_in_water_um2_per_um3": {"400 to 700 nm": 20, "700 to 1350 nm": 7.7}, "mean_interband_ε2_from_800_to_2500_nm": 18}, "ground_state": {"method": "r²SCAN", "program": "dft", "energy_above_hull_meV_per_atom": 59, "magnetic_order": "ferromagnetic", "kind_of_order_is_decided_in_this_method": false}, "notes_on_the_results": {"notes": ["The free electrons' plasma energy is 6.18 eV (6.7 across c and 4.9 along c). The plasmon is given for light polarised across c, where the crystal conducts best. That polarisation's ε₁ first rises through zero at 2.01 eV, but with an ε₂ of 9.9 that is too damped to count as a plasmon. The lowest zero that is sharp, or has little loss, is the plasmon at 17.84 eV.", "Up to 8 eV, the mean ε₂ of the transitions between bands has local peaks of 12 at 2.7 eV and 13 at 4.6 eV. For light polarised across c, the ε₂ of the transitions between bands is already over 1 at 0.3 eV, the lowest energy that is looked at, so no onset is given. A clear window, in which it stays under 1 just above the plasmon, is looked for only where the plasmon lies under 5 eV.", "At 633 nm, depending on the polarisation, it reflects 43% across c and 49% along c, a contrast of 6 points.", "The absorption of a small sphere of it in water has no strong, clear peak between 0.5 and 5 eV, but rises to 51 μm² per μm³ by 5 eV. The sphere's plasmon needs ε₁ near −3.5 and a small ε₂.", "From 4.57 eV to 5.63 eV, ε₁ is negative for one polarisation and positive for another, and that is the widest of several such stretches. But to count as hyperbolic it has to be larger in size than ε₂ in both, and no such range is 0.05 eV wide. Within that stretch it comes nearest at 4.88 eV, where ε is −2.2 + 10i across c and 2.0 + 8.7i along c.", "The remaining notes are on the crystal's structure and ground state.", "The magnetic order is undecided, since the lowest states are too close to rank with confidence. DFT often gives a metal weak moments that the real one lacks, so this one's may not be real."]}, "run_times": {"this_property": ["r²SCAN single point with independent-particle optics (10 atoms, 676 k-points, 338-point k-mesh for the optics, 131 bands, k·p interpolation between the k-points, spin-polarised): 4.1 min on 4 vCPUs (AMD EPYC)."]}}